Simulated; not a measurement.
{"formula": "LiTaSe3", "space_group": "C2", "property": "relaxed structure and formation energy", "method": {"name": "r²SCAN", "program": "dft", "known_error": "On compounds other than oxides and halides in our tests, it missed measured formation enthalpies by 0.06 eV per atom and volumes by 1.6% on average. Its competing phases and elements may have used any of our builds. Put on one zero, their energies agreed within 0.13 meV per atom in nine of ten, but about one magnetic run in fifty ended in another state."}, "notes": ["A learned potential took the relaxation's first steps, and DFT finished it. No distortion of lower symmetry was looked for, except any that an order of spins or orbitals brings, so the crystal may be unstable against one.", "The values with spin–orbit coupling rest on a further run, with no atom moved. All the others leave it out.", "The hull is built from a list of measured and predicted phases of these elements, in the same method. Most of those were relaxed by a learned potential and then loosely by DFT, which in a few left the potential's cell as it was.", "In our tests the cohesive energies of 22 transition metals missed by 0.4 eV per atom on average, and a compound carries its elements' errors in proportion.", "A label such as Li1 counts that element's sites, in the structure's order.", "The formation energy is relative to bcc Li, bcc Ta and trigonal Se."], "values": {"formation_energy_eV_per_atom": -1.019, "energy_above_hull_meV_per_atom": 0, "cohesive_energy_eV_per_atom": 4.44, "band_gap_eV": 0.73, "gap_is_direct": false, "least_direct_gap_eV": 0.81, "density_g_per_cm3": 6.01, "volume_Å3_per_atom": 23.49, "magnetic_order": "none", "formation_energy_with_spin_orbit_eV_per_atom": -1.018, "band_gap_with_spin_orbit_eV": 0.66, "least_direct_gap_with_spin_orbit_eV": 0.71, "dimensions_of_bonding": 3, "is_polar": true, "nearest_neighbours_Å": {"Ta–Se": 2.4, "Li–Se": 2.7}, "neighbours": {"Li1": "6 Se (2 at 2.70, 2 at 2.71 and 2 at 2.77 Å) [LiSe₆ octahedron, angles 83 to 97°]", "Li2": "6 Se (2 at 2.71, 2 at 2.74 and 2 at 2.80 Å) [LiSe₆ octahedron, angles 83 to 98°]", "Ta": "6 Se at 2.40 to 2.87 Å [TaSe₆ octahedron, uneven bonds, angles 78 to 103°]", "Se1": "1 Ta at 2.40 Å and 4 Li (1 at 2.70, 2 at 2.71 and 1 at 2.74 Å)", "Se2": "2 Ta at 2.48 and 2.61 Å and 1 Li at 2.80 Å", "Se3": "3 Ta (1 at 2.55, 1 at 2.71 and 1 at 2.87 Å) and 1 Li at 2.77 Å"}, "shortest_distances_of_other_pairs_Å": {"Li–Ta": 3.51, "Li–Li": 3.6, "Ta–Ta": 3.6}, "lowest_mixture_of_other_formulas": [{"formula": "Li3TaSe4", "space_group": "P-43m", "share_of_atoms": 0.533, "formation_energy_eV_per_atom": -1.183, "structure_is_from": "Alexandria"}, {"formula": "TaSe3", "space_group": "P2_1/m", "share_of_atoms": 0.267, "formation_energy_eV_per_atom": -0.749, "structure_is_from": "the Materials Project"}, {"formula": "TaSe2", "space_group": "R3m", "share_of_atoms": 0.2, "formation_energy_eV_per_atom": -0.939, "structure_is_from": "the Materials Project"}], "energy_above_that_mixture_meV_per_atom": 0}, "structure": {"cell": {"a": 16.657, "b": 3.599, "c": 8.131, "beta": 105.45}, "sites": [["Li", "2a", 0, 0, 0], ["Li", "2b", 0, 0.0035, 0.5], ["Ta", "4c", 0.1495, 0.4739, 0.819], ["Se", "4c", -0.0001, 0.4974, 0.2486], ["Se", "4c", 0.1741, 0.9999, 0.6165], ["Se", "4c", 0.1719, 0.007, 0.0627]], "relaxed_in": "r²SCAN", "before_relaxation": {"source": "a calculated one from the Alexandria database", "space_group": "C2", "cell": {"a": 16.79, "b": 3.585, "c": 8.308, "beta": 106.32}, "sites": [["Li", "2a", 0, 0, 0], ["Li", "2b", 0, 0.0039, 0.5], ["Ta", "4c", 0.147, 0.468, 0.8213], ["Se", "4c", 0.0028, 0.496, 0.249], ["Se", "4c", 0.1724, 0.9982, 0.6203], ["Se", "4c", 0.1728, 0.0054, 0.0634]]}}, "notes_on_the_results": {"notes": ["Through its 6 Se, Li1 shares edges with 4 Li and 4 Ta, and corners with 4 Li (Li–Se–Li 179 to 180°) and 2 Ta. Through its 6 Se, Li2 shares edges with 4 Li and 4 Ta, and corners with 4 Li (Li–Se–Li 179 to 180°). Through its 6 Se, Ta shares edges with 4 Li and 4 Ta, and a corner with 1 Li.", "Another structure of this formula, one from Alexandria in space group C2/m, lies 1 meV per atom above the crystal, which counts as a tie, and has nearly the same volume.", "No moments survive from a start with parallel spins.", "The band gap is indirect, from a point near k = (0.73, 0.09, −0.52) to the zone-boundary point k = (1, 0, 0). The least direct gap lies at a point near k = (0.67, 0, 0). Here k is in the reciprocal axes of the conventional cell.", "At its size, the gap in r²SCAN is typically 20 to 40% too narrow, by our tests, and can be under half the real one."]}, "run_times": {"relaxation_and_ground_state": ["The learned potential PET-MAD, first guess at the structure, which DFT may not use (10 atoms): 10 s on 4 vCPUs (AMD EPYC).", "r²SCAN single point, 3 runs (10 atoms): from 23 s (60 k-points) to 52 s (192 k-points) on 4 vCPUs (Intel Xeon), summing to 2.0 min.", "r²SCAN relaxation, 2 runs (10 atoms): 13 s (192 k-points, 2 steps) and 16 s (96 k-points, 11 steps) on 16 vCPUs.", "r²SCAN single point with band energies, 2 runs (10 atoms, 108 k-points): 13 s (bands at 65 k-points) and 20 s (bands at 178 k-points) on 16 vCPUs (AMD EPYC).", "r²SCAN single point with band energies (10 atoms, 108 k-points, bands at 52 k-points): 60 s on 4 vCPUs (Intel Xeon).", "r²SCAN+SOC single point with band energies (10 atoms, 60 k-points, bands at 13 k-points): 22 s on 16 vCPUs (Intel Xeon).", "Together these used 35 vCPU-minutes."]}}